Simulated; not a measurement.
{"formula": "Zr2MoCu", "space_group": "Fm-3m", "property": "plasma frequency and Fermi velocity", "method": {"name": "r²SCAN", "program": "The DFT code and BoltzTraP2 26.3.1", "known_error": "In our tests on 28 metals, its plasma frequencies missed the measured ones by 13% in the median and were mostly too high, most of all in the magnets Fe and FeSn, at 1.7 and 2.6 times the measured."}, "notes": ["BoltzTraP2 interpolated the bands from 256 irreducible k-points. The sums over the Fermi surface are at 300 K, without spin–orbit coupling. The plasma frequency is Drude's, unscreened. All electrons are taken to have one mean free path λ, which isn't calculated. Correlations that make electrons heavier are left out."], "values": {"plasma_frequency_eV": 4.74, "rms_fermi_velocity_1e5_m_per_s": 4.74, "resistivity_times_mean_free_path_1e-16_ohm_m2": 10.6}, "structure": {"cell": {"a": 6.595}, "sites": [["Zr", "8c", 0.25, 0.25, 0.25], ["Mo", "4a", 0, 0, 0], ["Cu", "4b", 0.5, 0.5, 0.5]], "relaxed_in": "r²SCAN", "starting_structure": "a calculated one from the Alexandria database"}, "ground_state": {"method": "r²SCAN", "program": "dft", "energy_above_hull_meV_per_atom": 79, "magnetic_order": "none"}, "notes_on_the_results": {"notes": ["On their own k-mesh, these sums have 0.69 states per eV and atom at the Fermi level."]}, "run_times": {"this_property": ["r²SCAN single point with band energies, 5 runs (4 atoms, 9×9×9 k-mesh): from 7 s (bands at 45 k-points) to 15 s (bands at 320 k-points) on 4 vCPUs, summing to 51 s.", "BoltzTraP2, band interpolation and Boltzmann transport, 3 runs (4 atoms, 3 bands): from 4 s (45 irreducible k-points) to 6 s (104 irreducible k-points) on 4 vCPUs (AMD EPYC), summing to 15 s.", "Together these used 4.4 vCPU-minutes."]}}